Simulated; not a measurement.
{"formula": "K2BiPuSe4", "space_group": "P2/m", "property": "refractive index and optical absorption", "method": {"name": "r²SCAN+rVV10 by independent particles, moved to HSE06's gap, without excitons, local fields, phonons or spin–orbit coupling", "program": "dft", "known_error": "In our test on PbTe, whose gap spin–orbit coupling nearly closes, this method falsely made it a solar cell of 28% efficiency."}, "notes": ["Spin–orbit coupling, which is left out, splits a partly filled f shell, and may change the gap and this spectrum markedly.", "The onsets share the error of HSE06's gap. We have no test on such magnets, and in our tests on four magnetic dioxides of actinides HSE06 missed the measured gap by 0.3 eV on average.", "Coordinates of k are in the reciprocal axes of the conventional cell.", "The remaining notes are on the crystal's structure and ground state.", "A partly filled 5f shell has several states in r²SCAN, and a calculation can end in one that is up to 0.1 eV per atom above the lowest, with another gap and another ranking of the magnetic orders.", "r²SCAN puts the filled 5f levels of plutonium too high and the empty ones too low, so the real gap may be much wider than r²SCAN's.", "The ground state's two gaps alone don't show whether spin–orbit coupling has inverted the bands.", "With spin–orbit coupling a gap in r²SCAN+rVV10 is usually too narrow, unless the bands are inverted, so it needn't be nearer the real one than the gap without.", "r²SCAN+rVV10 can choose the wrong magnetic order, or give one to a crystal that really has none."], "caution": "Some of these results are doubtful; see the notes after them.", "structure": {"cell": {"a": 7.435, "b": 4.273, "c": 7.954, "beta": 108.15}, "sites": [["K", "1a", 0, 0, 0], ["K", "1e", 0.5, 0.5, 0], ["Bi", "1f", 0, 0.5, 0.5], ["Pu", "1g", 0.5, 0, 0.5], ["Se", "2m", 0.2394, 0, 0.7155], ["Se", "2n", 0.2647, 0.5, 0.2891]], "relaxed_in": "r²SCAN+rVV10", "starting_structure": "a calculated one from the Alexandria database"}, "values": {"refractive_index_at_long_wavelengths": 2.49, "electronic_permittivity": 6.2, "refractive_index_at_589_nm": 2.71, "refractive_index_at_589_nm_by_polarisation": {"nearly perpendicular to the ab plane": 2.48, "at 6° from a": 2.73, "along b": 2.92}, "birefringence_at_long_wavelengths": 0.251, "birefringence_at_589_nm": 0.438, "abbe_number": null, "onset_of_direct_absorption_at_1_per_μm_eV": 2.29, "onset_above_band_gap_eV": 0.39, "onset_of_direct_absorption_at_10_per_μm_eV": 3.74, "direct_absorption_at_589_nm_per_μm": 0.23, "efficiency_of_an_ideal_solar_cell_0.5_μm_thick_by_direct_absorption_percent": 13.4}, "ground_state": {"method": "r²SCAN+rVV10", "program": "dft", "energy_above_hull_meV_per_atom": 0, "magnetic_order": "ferromagnetic", "kind_of_order_is_decided_in_this_method": false}, "notes_on_the_results": {"notes": ["Spin–orbit coupling takes much of r²SCAN+rVV10's gap, so this spectrum, which lacks it, may be far from the real one.", "Every transition is moved up by 1.12 eV, which makes the least direct gap 2.01 eV, as in HSE06. The band gap in HSE06 is 1.90 eV, and without a phonon or the flip of a spin nothing is absorbed between the two.", "The transition across r²SCAN+rVV10's least direct gap, at the zone-boundary point k = (0.5, 0.5, 0), is forbidden or nearly so: its Kane energy 2|p|²/m is under 0.01 eV. The first transition at that point whose mean Kane energy is 1 eV or more lies 2.51 eV higher.", "Some polarisation reaches 1 per μm at 2.26 eV, and at 2.59 eV all of them do, a spread of 0.33 eV. The first polarisation lies nearly perpendicular to the bc plane and the last nearly perpendicular to the ab plane, 72° apart.", "Up to 9 eV, the mean ε₂, smoothed by 0.1 eV, has peaks of 1.1 at 2.5 eV, 13 at 5.2 eV and 5.5 at 8.6 eV.", "Light of 589 nm lies above the direct gap, so the index there is the real part of a complex one, which we haven't tested and which can change fast with the wavelength. The mean index doesn't rise from 656 nm to 486, where it is 2.65 and 2.60, so it has no Abbe number.", "Sunlight (AM1.5G) offers 17.0 mA/cm² above the band gap of 1.90 eV, of which a film 500 nm thick on a mirror, with no reflection at its front, absorbs 9.2 by direct transitions. With only the radiative loss of a perfect absorber with that gap, a film's efficiency would be 13.4%. That is as uncertain as the absorption near the edge.", "The shift exceeds the gap that it corrects, so the strength of the absorption near the edge is uncertain. Where that absorption is strong, the index is uncertain too, even at long wavelengths. In a magnet one shift for all transitions is crude, and those within an ion's own shell, which colour many such crystals, are missing. With Bi and Pu, spin–orbit coupling could lower the edge by anything from almost nothing to about 1.2 eV, and no value from this spectrum is corrected for that. If p, d or f levels of Bi and Pu form a band edge, spin–orbit coupling mixes them, which can brighten a weak or forbidden transition, though not one that parity forbids, and can shrink the spread between polarisations. r²SCAN+rVV10 misplaces the f levels of Pu, so the transitions from or to them are unreliable.", "The remaining notes are on the crystal's structure and ground state.", "The ground state's moments on plutonium are the spins alone, without the orbital moments that spin–orbit coupling brings. The real moments on plutonium, and their order, may be quite different, or they may vanish.", "The magnetic order is undecided, since the lowest states are too close to rank with confidence.", "The magnetic order is in doubt, since the runs that ranked the orders may have filled the orbitals differently."]}, "run_times": {"this_property": ["HSE06 single point with band energies, 2 runs (8 atoms, 45 k-points, bands at 7 k-points, spin-polarised): 3.0 to 4.9 min each on 16 vCPUs.", "PBEsol+U single point, 2 runs (8 atoms, 12 k-points, spin-polarised): 7 to 20 s each on 4 vCPUs (Intel Xeon).", "PBEsol+U search for the lowest filling of the orbitals (8 atoms, 12 k-points, spin-polarised, light settings): 43 s on 4 vCPUs (Intel Xeon).", "r²SCAN+rVV10 single point with independent-particle optics, 2 runs (8 atoms, 160 k-points, spin-polarised): 62 s (1 k-point for the optics, 26 empty bands) and 16 min (55 empty bands, k·p interpolation between the k-points) on 16 vCPUs (Intel Xeon).", "Together these used 6.8 vCPU-hours."]}}